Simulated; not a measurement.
{"formula": "LiSrTmCl6", "space_group": "P-31c", "property": "Bader charges", "method": {"name": "r²SCAN+rVV10, with Bader's analysis of the density", "program": "our DFT code", "known_error": "In our tests on ten compounds of lanthanides with 4f in the core, our DFT code's charge on the lanthanide was 0.03 to 0.08 e higher than VASP's, and no other element's differed by more."}, "notes": ["A Bader charge is not an oxidation state: in a salt it's usually smaller, and in an alloy it also counts how the atoms share the space.", "Our own script averages the atoms' charges, and gives any maximum of the density on a bond between two like atoms of a non-metal or metalloid to those atoms.", "The remaining notes are on the crystal's structure and ground state.", "Tm is calculated as trivalent, with its 4f electrons held in the core, so their moment and levels are left out. Its PAW file is pslibrary's, regenerated with an added f projector that was set by agreement with VASP.", "Tm's empty 4f level may really lie below the conduction band, and narrow the gap.", "The gap in r²SCAN+rVV10 is usually too narrow, unless a real 4f level lies inside it."], "structure": {"cell": {"a": 6.591, "c": 12.514}, "sites": [["Li", "2c", "1/3", "2/3", 0.25], ["Sr", "2b", 0, 0, 0], ["Tm", "2d", "2/3", "1/3", 0.25], ["Cl", "12i", 0.004, 0.3608, 0.1332]], "relaxed_in": "r²SCAN+rVV10", "starting_structure": "a calculated one from the Alexandria database"}, "values": {"mean_charges_e": {"Li": 0.92, "Sr": 1.66, "Tm": 2.14, "Cl": -0.79}, "mean_basin_volumes_Å3": {"Li": 3.6, "Sr": 19.1, "Tm": 13.7, "Cl": 33.0}}, "ground_state": {"method": "r²SCAN+rVV10", "program": "our DFT code", "energy_above_hull_meV_per_atom": 8, "magnetic_order_without_4f_moments": "none"}, "run_times": {"this_property": ["Our DFT code, r²SCAN+rVV10 single point with Bader charges (18 atoms, 108 k-points): 15 s on 16 vCPUs (Intel Xeon)."]}}